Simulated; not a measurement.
{"molecule": "InH(OMe)", "what": "The cross section and rate for the ionisation of hydrido(methoxo)indium by electrons, with its polarisability, in the gas", "formula": "CH4InO", "ligands": {"OMe": "methoxo"}, "about": "Each species is calculated as one molecule in vacuum, in its lowest form found. Molecules are chosen to fill series, and some have never been made.", "series": ["The ions of MH(OMe), in the gas", "The ions of In(OMe)X, in the gas", "The ions of InHX, in the gas", "The ions of InHₙ(OMe), in the gas", "The ions of InH₂₋ₙ(OMe)ₙ, in the gas", "The ions of InH(OMe)ₙ, in the gas"], "method": {"structure": "The lowest form found of the neutral, a doublet, from starts that the learned potential OrbMol-v2 proposed. It was relaxed in ωB97X-D3(BJ), in PySCF.", "cross_section": "The binary-encounter-Bethe (BEB) model of Kim and Rudd (Phys. Rev. A 50, 3954), a formula with no fitted constant, on the binding and kinetic energies of Hartree–Fock orbitals from PySCF 2.15.1. Those are in def2-TZVP. The level with the largest share (99%) of the orbital that ωB97X-D3(BJ)'s ion lacks is moved to ωB97M-V's vertical ionisation energy, as is any that lies above that, and the others keep Hartree–Fock's energies, which are often too deep. The rates depend strongly on those levels, so they're rougher than the peak. It's the total over all the ions that a collision gives, but leaves out excitation followed by autoionisation. Orbitals of like energies are listed together. Atoms beyond Ne have that basis uncontracted, and SBKJC core potentials, after Huo and Kim (Chem. Phys. Lett. 319, 576). Ionisation from those cores is left out.", "on_G₀W₀'s_levels": "The same sum, on ωB97X-D3(BJ)'s orbitals in that basis, with their binding energies from PySCF's G₀W₀ (density-fitted, by analytic continuation), and with no level moved. Each estimates a band of the photoelectron spectrum, without spin–orbit coupling, though beyond about 20 eV a real band often breaks up into satellites. Levels that DFT puts deeper than 40 eV only keep DFT's energies, and are marked so. A level's make-up is Löwdin's, in the free atoms' orbitals. Each spin has levels of its own, which only roughly stand for the ion's multiplets.", "dipole_and_polarisability": "ωB97M-V without its VV10 term, in PySCF, with all electrons in x2c-TZVPPall and diffuse functions. The polarisability is the electronic part alone, from the dipole in small static fields."}, "checks_against_measurements": ["On 13 measured peak cross sections of main-group molecules (etchants, CO2 and halides of Si, Ga, Ge and Sn), BEB on Hartree–Fock's levels is off by a mean of 1.54 Å² (20.6%), and it misses the limits that were set beforehand (20% in values, 50% in their differences, and 85% of those with the right sign). Its mean signed error is -9.8%, and its largest is 3.71 Å². Its differences between related molecules are 38% off, and 10 of the 11 that are clearly not zero have the right sign. On those 13, BEB on G₀W₀'s levels is off by 22.7%, and misses the limits too. On 7 more (alcohols, oxides of nitrogen and C2H2), which are too few to judge, the two are off by 12.5% and 20.6%, or 16.1% and 19.5% with a rough value for SiMe4.", "The rates, and the cross sections away from the peak, aren't checked.", "On 240 measured photoelectron bands up to 20 eV, of 50 small closed-shell molecules with no metal (matched in order), G₀W₀ is off by a mean of 0.24 eV (1.6%) and at most 1.0 eV, which passes the limit of 3% that was set beforehand. On 58 measured first bands of closed shells, many with heavy atoms, G₀W₀ is off by a mean of 0.15 eV (1.3%) and at most 0.5 eV, which passes the limit of 3% that was set beforehand. Radicals' aren't checked.", "On 16 measured polarisabilities (of hydrides, halides, three metallocenes and OsO4), ωB97M-V is off by a mean of 0.31 Å³ (3.6%), which passes the limit of 6% that was set beforehand, as do its trends. It had no case like this one, so this counts as unchecked."], "vertical_ionisation_energy_eV": {"ωB97M-V": 7.95, "PBE0-D3(BJ)": 7.92, "r²SCAN-D4": 7.94, "B2GP-PLYP-D3(BJ)": 7.89, "CCSD(T)": 7.85}, "Hartree–Fock_orbitals_[binding_eV,kinetic_eV,electrons]": [[8.4, 22.2, 1, "moved to the ionisation energy"], [10.8, 44.1, 1], [11.1, 52.6, 2], [11.7, 46.2, 1], [12.2, 29.5, 1], [13.5, 28.7, 1], [15.6, 42.0, 2], [16.1, 32.8, 2], [16.3, 36.2, 1], [16.8, 37.5, 1], [23.9, 46.2, 2], [28.1, 121.2, 10], [35.0, 69.9, 2], [97.5, 89.6, 6], [144.8, 59.7, 2], [306.2, 436.0, 2], [558.0, 794.5, 2]], "BEB_cross_section_Å²": {"8 eV": 0.00613, "10 eV": 0.296, "12 eV": 0.687, "15 eV": 1.64, "20 eV": 3.43, "30 eV": 5.93, "50 eV": 8.27, "70 eV": 8.89, "100 eV": 8.81, "200 eV": 7.3, "500 eV": 4.5, "1000 eV": 2.8}, "its_peak": {"eV": 80, "Å²": 8.94}, "BEB_rate_coefficient_for_Maxwellian_electrons_m³_per_s": {"kT = 2 eV": {"value": 3.9e-16, "with_the_methods'_highest_and_lowest_ionisation_energies": [3.9e-16, 4.1e-16]}, "kT = 3 eV": {"value": 2.5e-15, "with_the_methods'_highest_and_lowest_ionisation_energies": [2.5e-15, 2.5e-15]}, "kT = 5 eV": {"value": 1.3e-14, "with_the_methods'_highest_and_lowest_ionisation_energies": [1.3e-14, 1.4e-14]}, "kT = 10 eV": {"value": 6.3e-14, "with_the_methods'_highest_and_lowest_ionisation_energies": [6.3e-14, 6.4e-14]}}, "on_G₀W₀'s_levels": {"G₀W₀_levels_[binding_eV,kinetic_eV,electrons,make-up]": [[8.0, 26.8, 1, "33% In 5p, 30% In 5s"], [9.9, 52.9, 3, "69% O 2p"], [10.6, 47.5, 1, "53% O 2p, 25% H 1s"], [11.9, 31.2, 1, "35% H 1s, 27% In 5s"], [12.7, 34.3, 1, "35% H 1s, 22% In 5s"], [14.5, 37.6, 2, "38% C 2p, 30% O 2p"], [15.0, 31.6, 2, "51% C 2p, 26% H 1s"], [15.4, 37.9, 2, "35% O 2p, 28% C 2p"], [21.4, 50.0, 2, "32% C 2s, 32% H 1s"], [24.7, 119.1, 9, "97% In 4d"], [24.9, 119.3, 1, "98% In 4d"], [29.6, 70.2, 2, "64% O 2s"], [85.2, 89.9, 6, "100% In 4p", "DFT's"], [128.3, 60.5, 2, "100% In 4s", "DFT's"], [280.2, 435.6, 2, "99% C 1s", "DFT's"], [522.0, 793.9, 2, "100% O 1s", "DFT's"]], "BEB_cross_section_Å²": {"10 eV": 0.263, "12 eV": 0.866, "15 eV": 1.95, "20 eV": 4.02, "30 eV": 6.85, "50 eV": 9.41, "70 eV": 10.0, "100 eV": 9.91, "200 eV": 8.18, "500 eV": 5.02, "1000 eV": 3.12}, "its_peak": {"eV": 78, "Å²": 10.1}, "BEB_rate_coefficient_for_Maxwellian_electrons_m³_per_s": {"kT = 2 eV": 4.5e-16, "kT = 3 eV": 2.9e-15, "kT = 5 eV": 1.6e-14, "kT = 10 eV": 7.3e-14}, "agreement": "Its first level, at 8.04 eV, is 1% above ωB97M-V's vertical ionisation energy. Its peak is 13% above that on Hartree–Fock's levels, and its rate at kT = 3 eV is 17% above theirs."}, "in_ωB97M-V": {"dipole_moment_D": 1.77, "mean_polarisability_Å³": 9.5}, "atoms_in_ωB97X-D3(BJ)_Å": "In 0.000 0.000 0.000; H -0.030 -1.324 -1.155; C -2.150 1.543 1.529; O -1.825 0.555 0.582; H -2.150 1.136 2.549; H -1.463 2.400 1.510; H -3.158 1.921 1.321", "run_times": ["ωB97X-D3(BJ) relaxations of a neutral species, with its vibrations, and its single points in four functionals and with spin–orbit coupling, and its ions at that structure, its Hartree–Fock orbitals and its dipole in small fields, in PySCF (7 atoms): 365 s on 4 vCPUs (AMD EPYC).", "ωB97X-D3(BJ) single points of a neutral and its cation, with the neutral's Hartree–Fock orbitals and G0W0 levels, in PySCF (7 atoms): 21 s on 4 vCPUs (AMD EPYC)."]}